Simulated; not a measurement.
{"formula": "BaSrMgSb2", "space_group": "Cmc2_1", "property": "band gap", "method": {"name": "HSE06, without phonons or spin–orbit coupling, but for the values that name the coupling", "program": "dft", "known_error": "In our tests on 150 semiconductors to which it gave 1 to 4 eV, HSE06 missed the measured gap by 0.3 eV on average, and was up to about 1 eV too narrow in ionic ones."}, "notes": ["The change that spin–orbit coupling makes to the gap is from HSE06 made self-consistent with it.", "In our tests on 16 gaps under 4 eV, HSE06 with the coupling was 0.2 eV narrower than measured on average, and it can be 1 eV narrower in an ionic crystal.", "Coordinates of k are in the reciprocal axes of the conventional cell."], "structure": {"cell": {"a": 4.859, "b": 18.619, "c": 7.819}, "sites": [["Ba", "4a", 0, 0.2013, 0], ["Sr", "4a", 0, 0.0248, 0.3027], ["Mg", "4a", 0, 0.4072, 0.1441], ["Sb", "4a", 0, 0.1652, 0.5544], ["Sb", "4a", 0, 0.4401, 0.5157]], "relaxed_in": "r²SCAN+rVV10", "starting_structure": "a calculated one, made by putting other elements into a structure from the Materials Project or the Crystallography Open Database and relaxing it with the learned potential PET-OMat"}, "values": {"band_gap_eV": 1.01, "gap_type": "indirect", "valence_top_at": "Γ", "conduction_bottom_at": "zone-boundary point k = (0, 1, 0)", "least_direct_gap_eV": 1.25, "least_direct_gap_at": "zone-boundary point k = (0, 1, 0)", "band_gap_with_spin_orbit_eV": 0.87, "least_direct_gap_with_spin_orbit_eV": 1.18}, "ground_state": {"method": "r²SCAN+rVV10", "program": "dft", "energy_above_hull_meV_per_atom": 0, "band_gap_eV": 0.83, "band_gap_with_spin_orbit_eV": 0.7, "magnetic_order": "none"}, "run_times": {"this_property": ["HSE06 single point with band energies, 2 runs (10 atoms, bands at 1 k-point): 29 s (36 k-points) and 37 s (48 k-points) on 16 vCPUs (AMD EPYC).", "HSE06+SOC single point with band energies (10 atoms, 36 k-points, bands at 1 k-point): 2.4 min on 32 vCPUs (AMD EPYC).", "Together these used 94 vCPU-minutes."]}}